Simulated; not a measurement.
{"formula": "BaSr3Ti4O12", "space_group": "I4mm", "property": "Seebeck coefficient against doping and temperature", "of": {"carriers": "electrons"}, "method": {"name": "Boltzmann equation at a constant relaxation time, on HSE06's bands with spin–orbit coupling, as our own script fitted them to its levels and r²SCAN's", "program": "The DFT code and BoltzTraP2 26.3.1"}, "notes": ["BoltzTraP2 interpolated the bands from 141 k-points that symmetry leaves distinct, and misses further points near the edges by about 1 meV.", "Each mass is that of one parabolic band with as many electrons and the same conductivity or Seebeck coefficient.", "The values without an axis are for grains of all orientations side by side.", "While one sign of carrier conducts, the coefficient depends on how the relaxation time changes with energy, and not on its length. The second set of values has scattering in proportion to the density of states, which in doped crystals missed measurements by more, nearly always falling short, and sometimes had the wrong sign.", "Doping only moves the Fermi level in the static crystal's bands, which is crude at 10²¹ per cm³. Phonon drag and polarons are left out, and whether the crystal can be so doped or so heated isn't calculated.", "The remaining notes are on the crystal's structure and ground state.", "The gap in r²SCAN is typically 20 to 30% too narrow, by our tests."], "caution": "Some of these results are doubtful; see the notes after them.", "structure": {"cell": {"a": 7.844, "c": 7.927}, "sites": [["Ba", "2a", 0, 0, 0.0004], ["Sr", "2a", 0, 0, 0.4955], ["Sr", "4b", 0, 0.5, 0.4962], ["Ti", "8c", 0.2497, 0.2497, 0.744], ["O", "8c", 0.2472, 0.2472, 0.5089], ["O", "8d", 0.2512, 0, 0.2589], ["O", "8d", 0.2527, 0, 0.7565]], "relaxed_in": "r²SCAN", "starting_structure": "an ordered model of a disordered alloy, made by putting other elements into a structure from the Materials Project or the Crystallography Open Database and relaxing it with the learned potential PET-OMat"}, "values": {"net_doping_per_cm3": [1e+18, 1e+19, 1e+20, 1e+21], "seebeck_coefficient_microvolt_per_K": {"300 K": [-504, -309, -136, -58], "600 K": [-616, -419, -233, -110], "900 K": [-694, -497, -306, -152]}, "seebeck_coefficient_with_scattering_by_density_of_states_microvolt_per_K": {"300 K": [-444, -250, -85, -5], "600 K": [-536, -339, -153, -33], "900 K": [-598, -401, -209, -68]}, "seebeck_coefficient_by_axis_microvolt_per_K": {"a": {"300 K": [-504, -309, -136, -47], "600 K": [-610, -413, -226, -93], "900 K": [-680, -482, -290, -134]}, "c": {"300 K": [-494, -300, -135, -159], "600 K": [-746, -551, -381, -214], "900 K": [-846, -648, -451, -238]}}, "conductivity_over_relaxation_time_1e18_per_ohm_m_s": {"300 K": [0.044, 0.44, 4.2, 33], "600 K": [0.04, 0.4, 3.9, 33], "900 K": [0.036, 0.36, 3.6, 32]}, "conductivity_over_relaxation_time_by_axis_1e18_per_ohm_m_s": {"a": {"300 K": [0.064, 0.64, 6.2, 45], "600 K": [0.058, 0.57, 5.6, 42], "900 K": [0.05, 0.5, 4.8, 39]}, "c": {"300 K": [0.0039, 0.039, 0.35, 9.9], "600 K": [0.0051, 0.051, 0.56, 13], "900 K": [0.0095, 0.095, 1.0, 16]}}, "fermi_level_above_the_conduction_band_bottom_eV": {"300 K": [-0.08, -0.02, 0.06, 0.25], "600 K": [-0.23, -0.11, 0.02, 0.23], "900 K": [-0.41, -0.23, -0.04, 0.2]}, "conductivity_mass_in_electron_masses": {"300 K": [0.64, 0.64, 0.67, 0.85], "600 K": [0.7, 0.7, 0.72, 0.86], "900 K": [0.78, 0.78, 0.79, 0.89]}, "seebeck_mass_in_electron_masses": {"300 K": [1.1, 1.1, 1.1, 2.0], "600 K": [1.3, 1.3, 1.4, 2.0], "900 K": [1.6, 1.6, 1.6, 2.1]}, "highest_power_factor_over_relaxation_time_1e10_W_per_m_K2_s": {"300 K": 11, "600 K": 39, "900 K": 73}, "doping_at_that_power_factor_per_cm3": {"300 K": 1e+21, "600 K": 1e+21, "900 K": 1e+21}, "seebeck_coefficient_at_that_power_factor_microvolt_per_K": {"300 K": -58, "600 K": -110, "900 K": -152}, "with_a_coefficient_of_at_least_100_microvolt_per_K": {"highest_power_factor_over_relaxation_time_1e10_W_per_m_K2_s": {"300 K": 8.1}, "doping_at_that_power_factor_per_cm3": {"300 K": 2e+20}, "seebeck_coefficient_at_that_power_factor_microvolt_per_K": {"300 K": -101}}, "gap_of_these_bands_eV": 3.34}, "ground_state": {"method": "r²SCAN", "program": "dft", "energy_above_hull_meV_per_atom": 5, "magnetic_order": "none"}, "notes_on_the_results": {"notes": ["The bands are r²SCAN's, corrected by a fit to HSE06's own levels at 36 k-points. Near the edges the fit misses a point that is left out of it by about 1 meV, on average.", "The bands have a gap of 3.34 eV, against a gap of 2.26 eV in r²SCAN with spin–orbit coupling.", "Within 0.3 eV of their bottom, the conduction bands have minima at Γ (one valley), at Γ (one valley, 0.21 eV higher) and at Γ (one valley, 0.23 eV higher).", "The highest power factor is sought among the dopings of 10¹⁷ to 10²¹ per cm³ that give the coefficient the carriers' own sign, and leave the Fermi level within 0.5 eV of the gap. At 300, 600 and 900 K it is still rising at one of those limits. At 300 K its coefficient is under 100 μV/K in size, so the carriers' own conduction of heat would leave a poor thermoelectric."], "on_the_method": {"known_error": "In our only tests with gaps over 1 eV in r²SCAN, on three oxides and TiCoSb, whose gaps reach 2.2 eV, it fell short of all 14 measured coefficients, typically by a third."}}, "run_times": {"this_property": ["r²SCAN+SOC single point with band energies, 4 runs (20 atoms, 32 k-points): from 16 s (bands at 6 k-points) to 74 s (bands at 88 k-points) on 16 vCPUs (AMD EPYC), summing to 2.6 min.", "Gaussian-process model of a hybrid's correction to the bands, 3 runs: 2 s each on 4 vCPUs (AMD EPYC), summing to 6 s.", "HSE06+SOC single point with band energies, 4 runs (20 atoms, 3×3×3 k-mesh, light settings): from 97 s (bands at 6 k-points) to 2.3 min (bands at 9 k-points) on 32 vCPUs (AMD EPYC), summing to 8.0 min.", "BoltzTraP2, band interpolation and Boltzmann transport (20 atoms, 34 bands, 141 irreducible k-points): 12 s on 4 vCPUs (AMD EPYC).", "BoltzTraP2, band interpolation and search for valleys (20 atoms, 34 bands, 141 irreducible k-points): 3 s on 4 vCPUs (AMD EPYC).", "Together these used 5.0 vCPU-hours."]}}